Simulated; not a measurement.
{"formula": "Rb2AuBr5", "space_group": "I4mm", "property": "Mössbauer parameters", "of": {"nucleus": "197Au"}, "method": {"name": "r²SCAN+rVV10", "program": "dft", "known_error": "Those of linear gold(I) were 11 to 38% too small, and those of square-planar gold(III) up to 1.9 mm/s off, most of all where the measured one is near zero."}, "notes": ["Spin–orbit coupling is left out, which can move the gradients at and beside Au. In our tests it moved some heavy elements' by next to nothing, and Bi's in Bi₂Se₃ by over half."], "caution": "The crystal's structure or ground state is in some doubt; see the notes after the results.", "values": {"sites": {"Au": {"isomer_shift_mm_per_s": null, "quadrupole_splitting_mm_per_s": -0.32, "Vzz_1e21_V_per_m2": -3.04, "asymmetry": 0, "Vzz_axis": "along c"}}}, "structure": {"cell": {"a": 7.78, "c": 9.056}, "sites": [["Rb", "4b", 0, 0.5, 0], ["Au", "2a", 0, 0, 0.2343], ["Br", "2a", 0, 0, 0.894], ["Br", "8c", 0.2255, 0.2255, 0.2539]], "relaxed_in": "r²SCAN+rVV10", "starting_structure": "a calculated one from the Alexandria database"}, "ground_state": {"method": "r²SCAN+rVV10", "program": "dft", "energy_above_hull_meV_per_atom": 28, "magnetic_order": "none"}, "notes_on_the_results": {"notes": ["The parameters are for atoms at rest. Velocities are for the γ ray of 77.3 keV. The splitting has the sign of eQVzz, for the ground level's tabulated quadrupole moment Q of +547 mb (Stone, IAEA, INDC(NDS)-0833, 2021).", "At Au the isomer shift comes out as −0.17 mm/s.", "By Löwdin's projections in the DFT code, Au's d orbitals hold 9.43 electrons, and dxy + dx²−y² − (dxz + dyz)/2 − dz² is −0.45, with z along the axis of Vzz. These counts move charge from anions to cations, so they compare only between sites with like neighbours, and to about 0.03 electron. A positive imbalance makes Vzz more positive, but uneven p orbitals, which aren't counted, often outweigh it.", "The isomer shift is against a source in Pt, from the density at the nucleus by a straight line that is fitted to the measured shifts of 12 sites. It misses those by nearly a fifth of their range, so the shift isn't given as a value.", "The remaining notes are on the crystal's structure and ground state.", "In our tests on compounds of Rh, Ir, Pd, Pt or Au with oxygen or a halogen, so narrow a gap in r²SCAN+rVV10 was typically 45 to 65% narrower than HSE06's, which may itself be too wide."]}, "run_times": {"this_property": ["r²SCAN+rVV10 single point with electric field gradients (8 atoms, 128 k-points): 9 s on 4 vCPUs (Intel Xeon).", "r²SCAN+rVV10 single point (8 atoms, 128 k-points): 33 s on 4 vCPUs (Intel Xeon).", "Together these used 2.8 vCPU-minutes."]}}